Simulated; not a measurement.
{"formula": "Cs2CuCl4", "space_group": "Pnma", "property": "the elastic constants, and the bulk, shear and Young's moduli", "method": {"name": "small strains, starting from the crystal as relaxed in SCAN", "program": "VASP 6.6.1", "run_in": "SCAN", "as_run": ["VASP strained the relaxed crystal, in SCAN."], "in_general": "The cell is strained slightly along each independent direction, its atoms are relaxed, and the elastic constants are read from the stresses, in the ground state's own method and magnetic order. The moduli are Hill's means for a dense polycrystal at 0 K. They say how a perfect crystal gives at first, and nothing of when it yields or breaks. Our DFT code, VASP or ABINIT gives the forces and stresses, and our own scripts fit the constants to them. Outside our DFT code they also relax the atoms, and they correct VASP's stress for its cutoff."}, "notes": ["VASP strained the relaxed crystal, in SCAN."], "values": {"bulk_modulus_in_GPa": 15, "shear_modulus_in_GPa": 5, "Young's_modulus_in_GPa": 14}, "structure": {"cell": {"a": 9.773, "b": 7.571, "c": 12.321}, "sites": [["Cs", "4c", 0.0083, 0.25, 0.1718], ["Cs", "4c", 0.1328, 0.25, 0.6035], ["Cu", "4c", 0.2316, 0.25, 0.9182], ["Cl", "4c", 0.0068, 0.25, 0.8785], ["Cl", "4c", 0.3469, 0.25, 0.0757], ["Cl", "8d", 0.2073, 0.0143, 0.3572]], "relaxed_in": "SCAN", "starting_structure": "a measured one from the Crystallography Open Database"}, "notes_on_the_results": {"notes": ["Elastic constants in GPa (atoms relaxed under strains of about 1%, x along a and y in the plane of a and b): C₁₁ = 25.1, C₁₂ = 7.2, C₁₃ = 11.7, C₂₂ = 25.2, C₂₃ = 9.4, C₃₃ = 26.7, C₄₄ = 2.3, C₅₅ = 6.5, C₆₆ = 4.6.", "A polycrystal, by Hill's mean: bulk modulus 14.8 GPa, shear modulus 5.3 GPa, Young's modulus 14.3 GPa, Poisson's ratio 0.34."]}, "run_times": {"this_calculation": ["The learned potential PET-OMat, finite-difference Hessian to precondition DFT's relaxation, 7 runs (28 atoms): 12 to 13 s each on 4 vCPUs (AMD EPYC), summing to 90 s.", "VASP, SCAN relaxation in a fixed cell for the elastic constants, 7 runs (28 atoms, 24 k-points, spin-polarised): from 46 min (5 steps) to 2.3 h (11 steps) on 32 vCPUs, summing to 9.2 h.", "Together these used 294 vCPU-hours."]}}